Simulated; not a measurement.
{"formula": "Ni3Al", "space_group": "Pm-3m", "property": "relaxed structure and ground state", "method": {"name": "revPBE", "program": "dft", "in_general": "The crystal is relaxed with density functional theory in a plane-wave PAW code, using revPBE, a GGA functional, with spin. DFT starts from a learned potential's guess (PET-MAD or PET-OMat) where that lies near the starting structure, and from the starting structure too where the guess goes far. A few collinear magnetic orders are tried wherever a moment survives, and the relaxation keeps the starting symmetry unless such an order lowers it. All this is at 0 K, for perfectly ordered crystals, without zero-point energy, spin–orbit coupling, a Hubbard U or long-range dispersion forces."}, "caution": "Some of these results are doubtful; see the notes after them.", "structure": {"cell": {"a": 3.589}, "sites": [["Ni", "3c", 0, 0.5, 0.5], ["Al", "1a", 0, 0, 0]], "relaxed_in": "revPBE", "starting_structure": "a calculated one from the Materials Project", "before_relaxation": {"space_group": "Pm-3m", "cell": {"a": 3.523}, "sites": [["Ni", "3c", 0, 0.5, 0.5], ["Al", "1a", 0, 0, 0]]}}, "values": {"volume_Å3_per_atom": 11.56, "density_g_per_cm3": 7.29, "formation_energy_eV_per_atom": -0.421, "band_gap_eV": 0.0, "magnetic_order": "ferromagnetic", "net_spin_moment_μB_per_formula_unit": 0.76, "largest_atomic_spin_moment_μB": 0.28}, "notes_on_the_results": {"notes": ["Relaxed Ni₃Al: space group Pm-3m, 4 atoms in the primitive cell, 11.56 Å³ per atom, 7.29 g/cm³", "Neighbours: Ni has 8 Ni at 2.54 Å and 4 Al at 2.54 Å [cuboctahedron]. Al has 12 Ni at 2.54 Å [cuboctahedron]. The shortest Al–Al distance is 3.59 Å.", "Formation energy: −0.421 eV per atom, from ferromagnetic fcc Ni (space group Fm-3m) and fcc Al (space group Fm-3m).", "Magnetism: ferromagnetic, with a net moment of 0.76 μB per formula unit (μ₀M = 0.191 T). The moments within atomic spheres, whose radii are about 0.4 of each atom's shortest bond and so grow with it, are Ni 0.28 μB. DFT often gives a metal weak moments that the real one lacks, so these may not be real.", "This is the lowest state found from seven collinear starts. On the structure relaxed from parallel spins, rougher runs with fewer k-points give the states these energies in meV per Ni: parallel, 0; no moments, +9.2. With each relaxed and with the full k-points, the best other state lies 8.5 meV per Ni higher.", "Band gap (revPBE): none, so it is a metal. The density of states at the Fermi level, averaged over about 0.1 eV, is 0.81 per eV per atom. Its spin polarisation is 65%, in favour of the minority spin."]}, "run_times": {"this_calculation": ["revPBE single point, 9 runs: from 1 s (4 atoms, 256 k-points, spin-polarised) to 37 s (8 atoms, 432 k-points, spin-polarised, light settings) on 4 vCPUs, summing to 79 s.", "revPBE relaxation, 3 runs (4 atoms): from 8 s (864 k-points, spin-polarised, 5 steps) to 23 s (4,394 k-points, 4 steps) on 4 vCPUs, summing to 51 s.", "revPBE single point with band energies (4 atoms, 4,394 k-points, bands at 176 k-points, spin-polarised): 23 s on 4 vCPUs (Intel Xeon).", "Together these used 10 vCPU-minutes."]}}